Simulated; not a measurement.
{"formula": "Y6Ni2Ga", "space_group": "Immm", "property": "relaxed structure and formation energy", "method": {"name": "r²SCAN", "program": "dft", "known_error": "On alloys and other crystals with few anions or none in our tests, it missed measured formation enthalpies by 0.05 eV per atom and volumes by 1.5% on average. Its competing phases and elements may have used any of our builds. Put on one zero, their energies agreed within 0.13 meV per atom in nine of ten, but about one magnetic run in fifty ended in another state."}, "notes": ["A learned potential took the relaxation's first steps, and DFT finished it. No distortion of lower symmetry was looked for, except any that an order of spins or orbitals brings, so the crystal may be unstable against one.", "The hull is built from a list of measured and predicted phases of these elements, in the same method. Most of those were relaxed by a learned potential and then loosely by DFT, which in a few left the potential's cell as it was.", "In our tests the cohesive energies of 22 transition metals missed by 0.4 eV per atom on average, and a compound carries its elements' errors in proportion.", "The states at the Fermi level are averaged over about 0.1 eV.", "A label such as Y1 counts that element's sites, in the structure's order.", "The formation energy is relative to hcp Y (ferromagnetic in r²SCAN, unlike the real metal; the moments lower that metal by about 40 meV per Y atom), ferromagnetic fcc Ni and α-Ga.", "Our list of phases has no other structure of this formula, so none was compared."], "values": {"formation_energy_eV_per_atom": -0.35, "energy_above_hull_meV_per_atom": 8, "cohesive_energy_eV_per_atom": 4.45, "band_gap_eV": 0.0, "states_at_fermi_level_per_eV_per_atom": 0.87, "unenhanced_sommerfeld_coefficient_mJ_per_K2_per_mol_of_atoms": 2.05, "density_g_per_cm3": 5.36, "volume_Å3_per_atom": 24.82, "magnetic_order": "none", "dimensions_of_bonding": 3, "is_polar": false, "nearest_neighbours_Å": {"Ni–Ni": 2.34, "Y–Ni": 2.74, "Y–Ga": 3.0}, "neighbours": {"Y1": "2 Ni at 2.76 and 3.28 Å, 2 Ga at 3.00 and 3.23 Å and 8 Y at 3.50 to 3.56 Å", "Y2": "3 Ni (1 at 2.74 and 2 at 2.88 Å), 1 Ga at 3.35 Å and 10 Y at 3.42 to 3.68 Å", "Y3": "3 Ni (2 at 2.92 and 1 at 3.11 Å), 2 Ga at 3.16 and 3.71 Å and 9 Y at 3.46 to 3.68 Å", "Ni1": "8 Y (2 at 2.76, 4 at 2.88 and 2 at 3.11 Å) and 1 Ni at 2.92 Å", "Ni2": "1 Ni at 2.34 Å and 8 Y (2 at 2.74, 4 at 2.92 and 2 at 3.28 Å)", "Ga1": "12 Y (4 at 3.23, 4 at 3.35 and 4 at 3.71 Å) [icosahedron]", "Ga2": "8 Y (4 at 3.00 and 4 at 3.16 Å)"}, "shortest_distances_of_other_pairs_Å": {"Ni–Ga": 3.37}, "lowest_mixture_of_other_formulas": [{"formula": "Y3Ni", "space_group": "Pnma", "share_of_atoms": 0.556, "formation_energy_eV_per_atom": -0.206, "structure_is_from": "the Materials Project"}, {"formula": "Y3Ga2", "space_group": "I4/mcm", "share_of_atoms": 0.278, "formation_energy_eV_per_atom": -0.653, "structure_is_from": "the Materials Project"}, {"formula": "YNi", "space_group": "Pnma", "share_of_atoms": 0.167, "formation_energy_eV_per_atom": -0.374, "structure_is_from": "the Materials Project"}], "energy_above_that_mixture_meV_per_atom": 8}, "structure": {"cell": {"a": 9.356, "b": 9.656, "c": 9.891}, "sites": [["Y", "8l", 0, 0.3046, 0.2353], ["Y", "8m", 0.1922, 0, 0.1728], ["Y", "8n", 0.2824, 0.3207, 0], ["Ni", "4g", 0, 0.151, 0], ["Ni", "4i", 0, 0, 0.3818], ["Ga", "2b", 0, 0.5, 0.5], ["Ga", "2d", 0.5, 0, 0.5]], "relaxed_in": "r²SCAN", "before_relaxation": {"source": "a calculated one from the Open Quantum Materials Database", "space_group": "Immm", "cell": {"a": 9.325, "b": 9.659, "c": 9.987}, "sites": [["Y", "8l", 0, 0.3043, 0.2361], ["Y", "8m", 0.1949, 0, 0.1735], ["Y", "8n", 0.2833, 0.3198, 0], ["Ni", "4g", 0, 0.1501, 0], ["Ni", "4i", 0, 0, 0.3791], ["Ga", "2b", 0, 0.5, 0.5], ["Ga", "2d", 0.5, 0, 0.5]]}}, "notes_on_the_results": {"notes": ["The relaxed crystal is itself among the listed phases, one built by analogy with a form of Tb₆Ni₂Ga.", "No lower state came from starting with parallel or opposed spins. The first, coarse run had moments, which died in the relaxation."]}, "run_times": {"relaxation_and_ground_state": ["The learned potential PET-OMat, first guess at the structure, which DFT may not use (18 atoms): 9 s on 4 vCPUs (AMD EPYC).", "r²SCAN single point, 2 runs (18 atoms): 19 s (72 k-points, light settings) and 65 s (3×3×3 k-mesh, spin-polarised) on 4 vCPUs (AMD EPYC).", "r²SCAN single point, 12 runs (18 atoms): from 10 s to 27 s (both of those: 72 k-points, spin-polarised, light settings) on 16 vCPUs, summing to 3.0 min.", "r²SCAN relaxation, 2 runs (18 atoms, 96 k-points, spin-polarised, 6 steps): 48 to 50 s each on 16 vCPUs (AMD EPYC).", "r²SCAN single point with band energies (18 atoms, 96 k-points, bands at 107 k-points): 23 s on 16 vCPUs (AMD EPYC).", "Together these used 87 vCPU-minutes."]}}